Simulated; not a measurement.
{"formula": "PdV3S6", "space_group": "P-1", "property": "relaxed structure and formation energy", "method": {"name": "r²SCAN", "program": "dft", "known_error": "On magnetic metals in our tests, it missed measured formation enthalpies by 0.08 eV per atom and volumes by 2% on average. Its competing phases and elements may have used any of our builds. Put on one zero, their energies agreed within 0.13 meV per atom in nine of ten, but about one magnetic run in fifty ended in another state."}, "notes": ["A learned potential took the relaxation's first steps, and DFT finished it. No distortion of lower symmetry was looked for, except any that an order of spins or orbitals brings, so the crystal may be unstable against one.", "The hull is built from a list of measured and predicted phases of these elements, in the same method. Most of those were relaxed by a learned potential and then loosely by DFT, which in a few left the potential's cell as it was.", "In our tests the cohesive energies of 22 transition metals missed by 0.4 eV per atom on average, and a compound carries its elements' errors in proportion.", "The states at the Fermi level are averaged over about 0.1 eV.", "A label such as V1 counts that element's sites, in the structure's order.", "Through its 6 S, Pd shares faces with 2 V, and corners with 12 V. Through its 6 S, V1 shares edges with 6 V, and corners with 6 Pd. Through its 6 S, V2 shares a face with 1 Pd, edges with 6 V, and corners with 3 Pd.", "The formation energy is relative to fcc Pd (ferromagnetic in r²SCAN, unlike the real metal; the moments lower that metal by about 10 meV per Pd atom), bcc V and orthorhombic S₈.", "Our list of phases has no other structure of this formula, so none was compared.", "Without a U, r²SCAN can turn an insulating sulfide or selenide with moments into a metal, as r²SCAN did GaV₄S₈ in our tests, though most such metals had no gap in HSE06 either.", "r²SCAN can give a metal moments that are too large, or that the real one lacks, and can choose the wrong order."], "caution": "Some of these results are doubtful; see the notes after them.", "structure": {"cell": {"a": 5.839, "b": 5.797, "c": 6.628, "alpha": 89.98, "beta": 114.78, "gamma": 118.59}, "sites": [["Pd", "1a", 0, 0, 0], ["V", "1g", 0, 0.5, 0.5], ["V", "2i", 0.3654, 0.1978, 0.5217], ["S", "2i", 0.1423, 0.9038, 0.7308], ["S", "2i", 0.1765, 0.7614, 0.2615], ["S", "2i", 0.4845, 0.5776, 0.7453]], "relaxed_in": "r²SCAN", "before_relaxation": {"source": "a calculated one from the Alexandria database", "space_group": "P-1", "cell": {"a": 5.663, "b": 5.685, "c": 6.782, "alpha": 90.65, "beta": 112.8, "gamma": 119.37}, "sites": [["Pd", "1a", 0, 0, 0], ["V", "1g", 0, 0.5, 0.5], ["V", "2i", 0.3734, 0.1968, 0.509], ["S", "2i", 0.1436, 0.9088, 0.7237], ["S", "2i", 0.1753, 0.7514, 0.2594], ["S", "2i", 0.4797, 0.5721, 0.745]]}}, "values": {"formation_energy_eV_per_atom": -0.964, "energy_above_hull_meV_per_atom": 67, "cohesive_energy_eV_per_atom": 4.55, "band_gap_eV": 0.0, "states_at_fermi_level_per_eV_per_atom": 0.34, "unenhanced_sommerfeld_coefficient_mJ_per_K2_per_mol_of_atoms": 0.79, "density_g_per_cm3": 4.33, "volume_Å3_per_atom": 17.31, "magnetic_order": "antiferromagnetic", "kind_of_order_is_decided_in_this_method": false, "net_moment_μB_per_formula_unit": 0.0, "dimensions_of_bonding": 3, "is_polar": false, "nearest_neighbours_Å": {"V–S": 2.28, "Pd–S": 2.42}, "neighbours": {"Pd": "6 S (4 at 2.42 and 2 at 2.57 Å) and 2 V at 3.05 Å [PdS₆ octahedron, angles 85 to 95°]", "V1": "6 S (2 at 2.36, 2 at 2.39 and 2 at 2.40 Å) [VS₆ octahedron]", "V2": "6 S at 2.28 to 2.52 Å, 1 Pd at 3.05 Å and 1 V at 3.15 Å [VS₆ octahedron, uneven bonds, angles 82 to 96°]", "S1": "3 V (1 at 2.36, 1 at 2.43 and 1 at 2.47 Å) and 1 Pd at 2.42 Å", "S2": "3 V (1 at 2.33, 1 at 2.39 and 1 at 2.52 Å) and 1 Pd at 2.42 Å", "S3": "3 V (1 at 2.28, 1 at 2.40 and 1 at 2.41 Å) and 1 Pd at 2.57 Å"}, "lowest_mixture_of_other_formulas": [{"formula": "V5S8", "space_group": "C2/m", "share_of_atoms": 0.78, "formation_energy_eV_per_atom": -1.2, "structure_is_from": "the Materials Project"}, {"formula": "PdS", "space_group": "P4_2/m", "share_of_atoms": 0.16, "formation_energy_eV_per_atom": -0.467, "structure_is_from": "the Materials Project"}, {"formula": "PdS2", "space_group": "Pbca", "share_of_atoms": 0.06, "formation_energy_eV_per_atom": -0.344, "structure_is_from": "the Materials Project"}], "energy_above_that_mixture_meV_per_atom": 67}, "notes_on_the_results": {"notes": ["The magnetic order is undecided, since the lowest states are too close to rank with confidence.", "Against the structure on which the magnetic orders were first compared, the lowest one's relaxation strains the crystal by up to 2.1% and shifts atoms by up to 0.06 Å."]}, "run_times": {"relaxation_and_ground_state": ["The learned potential PET-OMat, first guess at the structure, which DFT may not use (10 atoms): 18 s on 4 vCPUs (AMD EPYC).", "r²SCAN single point (10 atoms, 60 k-points, spin-polarised): 16 s on 4 vCPUs (AMD EPYC).", "r²SCAN single point, 47 runs: from 7 s (10 atoms, 294 k-points, light settings) to 73 s (20 atoms, 288 k-points, spin-polarised) on 16 vCPUs (AMD EPYC), summing to 23 min.", "r²SCAN relaxation, 5 runs (spin-polarised): from 42 s (20 atoms, 120 k-points, 8 steps) to 74 s (20 atoms, 120 k-points, 9 steps) on 16 vCPUs (AMD EPYC), summing to 4.8 min.", "r²SCAN single point (10 atoms, 294 k-points, spin-polarised, light settings): 32 s on 16 vCPUs (AMD EPYC).", "r²SCAN single point with band energies (20 atoms, 288 k-points, bands at 379 k-points, spin-polarised): 1.9 min on 16 vCPUs (AMD EPYC).", "Together these used 8.1 vCPU-hours."]}}